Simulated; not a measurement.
{"material": "amorphous SiO₂/largely crystalline HfO₂ with an oxide layer of 50% Li and 50% Lu", "family": "dipole layers between amorphous silica and largely crystalline hafnia", "design": {"dopant": "Li", "codopant": "Lu", "share": 50}, "added_cations_1e14_per_cm2": {"Li": 3.63, "Lu": 3.63}, "method": "Learned potentials made this structure. NEP89 quenched the two films, and PET-MAD relaxed them, and then, with every mass set to 25 u, melted the middle of the stack at 5000 K, held it at 3200 K for 4.5 ps, cooled it to 1400 K in 9 ps and then to 100 K, and relaxed it. r²SCAN at 500 eV (PAW, Γ point, dipole correction) then relaxed it for up to 12 steps, towards 0.12 eV/Å. Atoms tagged 0 stayed where the potentials put them, and those tagged 2 moved as one body. The undoped stacks' and crystalline oxides' values were calculated beforehand in the DFT code, with the same PAW files. A threshold shift is the vacuum step of a blank, which is the same stack with a layer of HfO₂, less this stack's.", "check_against_measurements": "This method missed its check: for six elements, differences between mean shifts were 0.32 V off, where 0.25 was allowed and predicting no change gives 0.44. That supports a large change's direction, and not its size. The other quantities are unchecked. No measured shift was compared for Li. No measured shift was compared for Lu.", "limits": "There is no silicon channel, gate metal or fixed charge, and the layer was put at the interface by hand. The potentials have no explicit long-range electrostatics. PET-MAD's energies favour large dipoles more than r²SCAN's do, so it probably exaggerates differences between layers. The slab's free faces can set its gap. The melt's height is fixed by an assumed volume for each oxide, which the added thickness mostly repeats.", "note": "This is one small glass. Its step scatters from glass to glass by 0.6 to 1.2 V, depending on the layer, so only the mean of many is a prediction. A state's shares are as the DFT code divides it among the atoms, and another division would give other shares.", "zero_of_the_shifts": "The blank only adds HfO₂ to HfO₂, which should shift nothing, yet its vacuum step lies 0.26 ± 0.05 V from that of the stack with no layer, for an unknown cause. So the zero of these shifts is unsure by about that much, and those from the blank were mostly more negative than the measured ones.", "threshold_shift_of_all_cells_V": {"mean": -0.632, "standard_error": 0.084, "cells": 128, "mean_from_the_stack_with_no_layer": -0.367}, "r2SCAN": {"vacuum_step_hafnia_less_silica_eV": -0.507, "slab_gap_eV": 4.069, "highest_filled_state_shares": {"O": 0.94, "Si": 0.01, "Hf": 0.02, "Li": 0.0, "Lu": 0.03}, "lowest_empty_state_shares": {"O": 0.51, "Si": 0.05, "Hf": 0.39, "Li": 0.03, "Lu": 0.02}, "threshold_shift_V": -0.638, "largest_force_left_eV_per_angstrom": 0.068, "dopants": {"Li": {"effective_coordination_number": 2.75, "oxygen_bond_angstrom": 1.953, "share_of_its_oxygens_on_Si": 0.73, "share_of_its_oxygens_on_Hf": 0.55}, "Lu": {"effective_coordination_number": 5.19, "oxygen_bond_angstrom": 2.222, "share_of_its_oxygens_on_Si": 0.6, "share_of_its_oxygens_on_Hf": 0.65}}, "Si_O_Si_bridges": 40, "oxygens_on_one_Si": 17, "O_O_bonds": 0}, "structure_from_the_learned_potentials": {"cell_angstrom": [10.5, 10.5, 28.0], "elements": "O O O O O O O O O Si O O Si Si O Si Si Si O O O O O O O Si O O O O O Si O O O O O O O O O O Si Si Si O Si O O O Si O O O Si Si O O Si Si Si O Si O Si Si O O Si O Si Si O Hf O O Hf Hf Hf O O Hf Hf O O O O Hf O O O O Hf Hf Hf Hf Hf O O O O Hf Hf O O O Hf O Hf O O O Hf Hf O O Hf O O Hf O Hf O O O Hf Hf O O O O O O Hf O O O O O O O O O O O Li Lu Lu O O Li Lu Li O O O O O Lu Li", "tags": "0110111011010100010100100010011100100001110011011111110100010000010011112111221212211112112211111122211222221222112122222212122111112212221211111111111111111111", "positions_angstrom": [[2.528, 2.356, 7.695], [2.105, 7.199, 11.083], [8.999, 10.048, 10.825], [9.384, 2.866, 5.422], [2.082, 3.991, 12.074], [9.983, 3.243, 11.424], [8.978, 0.479, 13.564], [5.701, 1.542, 8.081], [4.213, 1.142, 10.063], [1.75, 8.115, 9.805], [9.777, 0.232, 5.692], [0.081, 8.208, 9.963], [1.121, 2.605, 8.469], [8.811, 9.679, 12.447], [4.651, 5.591, 5.153], [5.046, 5.304, 8.307], [5.757, 1.38, 6.468], [9.169, 9.002, 9.603], [10.267, 6.33, 7.508], [6.274, 2.758, 13.235], [6.161, 8.542, 7.81], [0.676, 4.146, 8.313], [2.251, 0.851, 14.901], [8.3, 8.687, 6.141], [2.06, 7.514, 8.293], [2.782, 2.344, 6.077], [4.086, 9.962, 12.173], [6.246, 7.569, 5.367], [6.214, 5.723, 7.275], [9.8, 5.513, 12.486], [2.628, 9.5, 9.922], [1.3, 6.354, 15.809], [2.756, 3.814, 5.389], [6.211, 10.37, 5.993], [6.348, 2.363, 10.711], [10.495, 1.789, 7.628], [9.468, 9.701, 8.147], [2.093, 6.323, 5.984], [4.251, 1.66, 5.854], [5.27, 9.063, 10.141], [1.438, 2.332, 9.989], [7.793, 8.044, 9.661], [6.706, 8.83, 6.313], [8.045, 3.649, 6.009], [4.029, 10.083, 10.558], [7.556, 8.88, 15.0], [3.29, 5.213, 5.971], [7.519, 4.484, 11.627], [1.313, 1.504, 12.29], [5.298, 6.561, 9.403], [3.447, 4.318, 12.962], [5.165, 3.871, 9.136], [4.107, 8.694, 14.911], [0.906, 4.774, 15.485], [1.117, 7.121, 7.022], [6.195, 3.552, 11.872], [1.428, 1.684, 5.428], [7.371, 4.934, 5.181], [9.78, 4.975, 8.274], [1.074, 2.845, 11.47], [6.162, 5.963, 5.67], [6.855, 2.518, 6.032], [9.676, 9.382, 6.576], [8.59, 4.231, 7.449], [10.389, 1.69, 5.996], [6.17, 8.009, 9.305], [3.717, 4.89, 7.501], [0.492, 8.458, 6.331], [7.672, 7.545, 14.044], [9.282, 5.229, 9.798], [5.284, 2.248, 9.462], [9.126, 4.654, 11.324], [3.55, 9.033, 22.847], [0.598, 0.609, 13.787], [2.02, 10.064, 17.206], [7.121, 5.19, 19.16], [1.801, 2.632, 22.417], [1.801, 7.881, 22.415], [8.951, 4.462, 18.644], [7.052, 6.592, 22.784], [0.508, 7.058, 17.096], [3.55, 5.217, 21.317], [5.301, 7.88, 22.416], [6.959, 10.396, 19.269], [9.343, 10.428, 16.686], [8.895, 4.941, 16.818], [3.512, 3.345, 14.279], [0.054, 10.468, 21.316], [0.215, 5.285, 19.19], [2.772, 6.23, 16.555], [0.048, 3.783, 22.841], [5.3, 9.348, 21.028], [1.788, 0.942, 18.628], [4.95, 8.298, 18.875], [1.906, 2.876, 15.585], [7.85, 0.434, 15.413], [5.4, 1.125, 18.471], [5.464, 6.944, 17.603], [0.052, 6.593, 22.783], [3.552, 1.343, 22.79], [1.801, 4.097, 21.025], [5.48, 9.432, 13.497], [3.645, 10.292, 16.063], [8.803, 9.352, 21.024], [1.803, 1.37, 20.835], [8.804, 6.622, 20.829], [8.801, 2.63, 22.41], [0.052, 9.035, 22.841], [8.688, 0.721, 18.458], [7.048, 3.781, 22.836], [5.298, 1.368, 20.829], [7.052, 1.342, 22.78], [5.35, 4.917, 18.17], [1.937, 6.394, 18.628], [5.301, 6.62, 20.832], [4.99, 9.674, 17.495], [5.299, 2.631, 22.41], [8.8, 4.1, 21.022], [8.806, 1.372, 20.828], [0.05, 5.216, 21.315], [1.803, 6.619, 20.832], [7.051, 10.465, 21.314], [0.185, 2.425, 14.711], [3.551, 3.784, 22.843], [5.699, 0.439, 14.798], [7.05, 5.217, 21.315], [3.551, 10.466, 21.321], [0.046, 0.05, 19.141], [1.643, 2.534, 17.494], [5.338, 4.692, 16.163], [3.517, 5.202, 19.088], [4.712, 4.262, 11.867], [1.804, 9.345, 21.023], [8.802, 7.883, 22.412], [6.08, 7.384, 13.602], [3.551, 6.592, 22.787], [0.051, 1.342, 22.787], [5.298, 4.098, 21.021], [5.715, 3.02, 18.433], [7.051, 9.033, 22.84], [7.01, 1.059, 17.132], [4.202, 1.636, 16.709], [3.078, 7.987, 18.911], [8.661, 8.018, 12.787], [7.889, 2.505, 15.196], [7.197, 1.308, 12.291], [0.449, 7.294, 12.563], [5.683, 2.702, 15.327], [9.156, 2.571, 18.376], [1.121, 7.259, 14.516], [0.348, 9.18, 17.202], [9.187, 4.184, 14.905], [8.985, 6.742, 16.444], [7.105, 9.947, 12.453], [3.607, 0.379, 19.271], [0.095, 9.43, 12.752], [8.271, 6.247, 14.732], [3.527, 5.845, 13.473], [4.562, 6.574, 15.273], [3.799, 6.629, 11.683]]}, "structure_after_r2SCAN": {"cell_angstrom": [10.5, 10.5, 28.0], "elements": "O O O O O O O O O Si O O Si Si O Si Si Si O O O O O O O Si O O O O O Si O O O O O O O O O O Si Si Si O Si O O O Si O O O Si Si O O Si Si Si O Si O Si Si O O Si O Si Si O Hf O O Hf Hf Hf O O Hf Hf O O O O Hf O O O O Hf Hf Hf Hf Hf O O O O Hf Hf O O O Hf O Hf O O O Hf Hf O O Hf O O Hf O Hf O O O Hf Hf O O O O O O Hf O O O O O O O O O O O Li Lu Lu O O Li Lu Li O O O O O Lu Li", "tags": "0110111011010100010100100010011100100001110011011111110100010000010011112111221212211112112211111122211222221222112122222212122111112212221211111111111111111111", "positions_angstrom": [[2.528, 2.356, 7.695], [2.087, 7.175, 11.066], [8.987, 10.048, 10.795], [9.384, 2.866, 5.422], [2.029, 3.922, 12.068], [9.935, 3.194, 11.365], [8.891, 0.447, 13.5], [5.701, 1.542, 8.081], [4.169, 1.142, 10.032], [1.731, 8.106, 9.803], [9.777, 0.232, 5.692], [0.061, 8.183, 9.947], [1.121, 2.605, 8.469], [8.752, 9.633, 12.401], [4.651, 5.591, 5.153], [5.046, 5.304, 8.307], [5.757, 1.38, 6.468], [9.157, 8.99, 9.592], [10.267, 6.33, 7.508], [6.263, 2.741, 13.209], [6.161, 8.542, 7.81], [0.676, 4.146, 8.313], [2.176, 0.78, 14.854], [8.3, 8.687, 6.141], [2.06, 7.514, 8.293], [2.782, 2.344, 6.077], [4.047, 9.962, 12.147], [6.246, 7.569, 5.367], [6.214, 5.723, 7.275], [9.761, 5.442, 12.478], [2.583, 9.503, 9.912], [1.261, 6.271, 15.761], [2.756, 3.814, 5.389], [6.211, 10.37, 5.993], [6.326, 2.322, 10.692], [10.495, 1.789, 7.628], [9.468, 9.701, 8.147], [2.093, 6.323, 5.984], [4.251, 1.66, 5.854], [5.228, 9.072, 10.106], [1.428, 2.298, 9.978], [7.777, 8.041, 9.654], [6.706, 8.83, 6.313], [8.045, 3.649, 6.009], [3.987, 10.084, 10.539], [7.464, 8.828, 14.887], [3.29, 5.213, 5.971], [7.476, 4.46, 11.57], [1.228, 1.428, 12.257], [5.291, 6.562, 9.397], [3.406, 4.238, 12.935], [5.166, 3.866, 9.125], [4.067, 8.62, 14.832], [0.88, 4.693, 15.441], [1.117, 7.121, 7.022], [6.164, 3.518, 11.844], [1.428, 1.684, 5.428], [7.371, 4.934, 5.181], [9.78, 4.975, 8.274], [1.021, 2.783, 11.456], [6.162, 5.963, 5.67], [6.855, 2.518, 6.032], [9.676, 9.382, 6.576], [8.59, 4.231, 7.449], [10.389, 1.69, 5.996], [6.153, 8.015, 9.306], [3.717, 4.89, 7.501], [0.492, 8.458, 6.331], [7.612, 7.477, 13.955], [9.269, 5.229, 9.79], [5.257, 2.24, 9.453], [9.088, 4.61, 11.297], [3.494, 8.91, 22.768], [0.514, 0.557, 13.766], [1.971, 9.942, 17.132], [7.07, 5.074, 19.092], [1.745, 2.509, 22.338], [1.746, 7.758, 22.336], [8.907, 4.362, 18.572], [6.997, 6.469, 22.705], [0.463, 6.965, 17.047], [3.494, 5.094, 21.238], [5.245, 7.757, 22.337], [6.894, 10.273, 19.192], [9.29, 10.34, 16.598], [8.863, 4.869, 16.758], [3.485, 3.246, 14.234], [-0.001, 10.344, 21.237], [0.175, 5.168, 19.117], [2.74, 6.174, 16.488], [-0.007, 3.66, 22.762], [5.244, 9.224, 20.948], [1.728, 0.813, 18.552], [4.935, 8.228, 18.804], [1.862, 2.789, 15.537], [7.787, 0.388, 15.357], [5.338, 1.033, 18.405], [5.439, 6.866, 17.529], [-0.004, 6.47, 22.704], [3.497, 1.22, 22.71], [1.746, 3.973, 20.946], [5.445, 9.367, 13.446], [3.586, 10.21, 15.987], [8.748, 9.228, 20.944], [1.748, 1.247, 20.756], [8.749, 6.499, 20.75], [8.745, 2.507, 22.331], [-0.004, 8.911, 22.762], [8.632, 0.616, 18.386], [6.992, 3.658, 22.758], [5.242, 1.245, 20.75], [6.996, 1.218, 22.701], [5.296, 4.838, 18.117], [1.893, 6.304, 18.574], [5.245, 6.496, 20.753], [4.922, 9.592, 17.409], [5.244, 2.508, 22.332], [8.745, 3.976, 20.943], [8.751, 1.248, 20.748], [-0.005, 5.093, 21.236], [1.748, 6.495, 20.753], [6.996, 10.342, 21.236], [0.124, 2.368, 14.664], [3.495, 3.661, 22.764], [5.661, 0.388, 14.715], [6.994, 5.093, 21.236], [3.495, 10.343, 21.242], [-0.014, -0.071, 19.063], [1.584, 2.408, 17.428], [5.282, 4.624, 16.113], [3.448, 5.081, 19.008], [4.662, 4.188, 11.829], [1.748, 9.222, 20.944], [8.747, 7.76, 22.333], [6.03, 7.3, 13.497], [3.495, 6.468, 22.708], [-0.004, 1.219, 22.708], [5.243, 3.975, 20.942], [5.643, 2.931, 18.312], [6.996, 8.909, 22.761], [6.951, 0.96, 17.081], [4.144, 1.548, 16.632], [3.076, 7.873, 18.885], [8.605, 7.954, 12.702], [7.834, 2.451, 15.176], [7.131, 1.252, 12.258], [0.39, 7.251, 12.529], [5.62, 2.638, 15.305], [9.093, 2.466, 18.312], [1.058, 7.183, 14.477], [0.288, 9.082, 17.095], [9.142, 4.113, 14.845], [8.945, 6.668, 16.384], [7.049, 9.876, 12.361], [3.55, 0.267, 19.193], [0.017, 9.375, 12.739], [8.22, 6.204, 14.678], [3.489, 5.758, 13.458], [4.547, 6.51, 15.24], [3.763, 6.595, 11.714]]}, "run_times": ["melt and quench of 2 cells with the learned potential PET-MAD, 64 runs (160 atoms): 1,886 to 5,383 s each on 4 vCPUs (AMD EPYC, Intel Xeon).", "r²SCAN relaxation, 128 runs (160 atoms): 102 to 1,441 s each on 16 vCPUs (AMD EPYC, Intel Xeon).", "HSE06 single point, 4 runs (160 atoms): 375 to 519 s each on 16 vCPUs (AMD EPYC)."]}